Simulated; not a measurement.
{"formula": "CoNi3Si4", "space_group": "P2_1/m", "property": "dilute substitutional solute", "of": {"solute": "Rh"}, "method": {"name": "r²SCAN supercell, relaxed in a fixed cell and corrected for its strain", "program": "dft", "known_error": "In pure non-magnetic metals, plain r²SCAN missed 22 measured heats of solution by 0.13 eV on average and up to 0.5, 32 changes of volume by 0.6 Å³ and up to 3.8, with transition metals' the worst, and 18 bindings with a vacancy by 0.07 eV and up to 0.2, and all three heats at saturation were 0.3 to 0.7 eV too high; no compound was checked."}, "notes": ["One atom of Rh took the place of one of Co or Ni or Si in a supercell of 96 atoms that repeats every 10.2 Å, and the atoms were relaxed in the fixed cell. Each of eight unlike sites was calculated.", "No site between the atoms was calculated. Each relaxation kept its starting symmetry, so a lower form with less would have been missed. Zero-point motion and the entropy of vibrations are left out.", "An element's sites are numbered in the order in which the structure lists them.", "The remaining notes are on the crystal's structure and ground state.", "r²SCAN puts the magnetic metals Cr, Fe and Co too low in energy beside many of their compounds, so one that has been made can seem unstable, most of all where that element is among its competing phases."], "values": {"replaces": "Co", "heat_of_solution_from_its_element_eV": -1.32, "chemical_potential_of_the_replaced_atom_for_that_heat_from_its_element_eV": -0.64, "heat_of_solution_at_saturation_eV": 0.05, "change_of_volume_Å3_per_solute_atom": 5.4}, "structure": {"cell": {"a": 5.123, "b": 3.259, "c": 11.304, "beta": 90.16}, "sites": [["Co", "2e", 0.0051, 0.25, 0.1546], ["Ni", "2e", 0.0079, 0.25, 0.654], ["Ni", "2e", 0.506, 0.25, 0.0947], ["Ni", "2e", 0.507, 0.25, 0.5963], ["Si", "2e", 0.1712, 0.25, 0.9612], ["Si", "2e", 0.1805, 0.25, 0.4609], ["Si", "2e", 0.6812, 0.25, 0.2866], ["Si", "2e", 0.691, 0.25, 0.7926]], "relaxed_in": "r²SCAN", "starting_structure": "an ordered model of a disordered alloy, made by putting other elements into a structure from the Materials Project or the Crystallography Open Database and relaxing it with the learned potential PET-OMat"}, "ground_state": {"method": "r²SCAN", "program": "dft", "energy_above_hull_meV_per_atom": 9, "magnetic_order": "none"}, "notes_on_the_results": {"notes": ["Its heat of solution on Co is −1.32 eV, counted from fcc Rh (space group Fm-3m), so dissolving it gives off heat. That is for the growth of the host that favours the solute most, with a chemical potential, counted from the element at 0 K, of −0.64 eV for Co, in equilibrium with solid NiSi from the Materials Project and solid CoNiSi₄ from the Materials Project. It would be −1.26 eV on Ni3, −1.19 eV on Ni2, −1.15 eV on Ni1, 1.73 eV on Si2, 1.96 eV on Si3, 2.20 eV on Si4 and 2.38 eV on Si1, in the growth that favours each. At saturation the heat on Co is 0.05 eV, with chemical potentials, counted from the elements at 0 K, of −1.38 eV for Rh and −0.64 eV for Co, in equilibrium with solid NiSi from the Materials Project and solid RhSi from the Materials Project. The higher that is, the less dissolves.", "Relaxing moves the nearest atoms: 6 Si by 0.08 Å outwards on average; 2 Ni by 0.03 Å outwards on average. By the cell's stress and the host's bulk modulus, each atom of Rh would swell the crystal by 5.4 Å³, or 46% of a mean atom's volume. For the fixed cell's strain, 0.01 eV has been taken off its energy there. The Rh has next to no moment."]}, "run_times": {"this_property": ["Choice of a supercell: 2 s on 16 vCPUs (Intel Xeon).", "r²SCAN single point, 16 runs: from 29 s (16 atoms, 864 k-points) to 8.9 min (96 atoms, 144 k-points) on 16 vCPUs (AMD EPYC), summing to 83 min.", "r²SCAN single point, 3 runs (96 atoms, 144 k-points, spin-polarised): 10 to 13 min each on 32 vCPUs (AMD EPYC), summing to 33 min.", "r²SCAN relaxation in a fixed cell, 19 runs (96 atoms, 3×3×3 k-mesh): from 2.1 min (5 steps) to 8.8 min (spin-polarised, 4 steps) on 16 vCPUs (AMD EPYC), summing to 71 min.", "Together these used 59 vCPU-hours.", "Its runs, timed or not, include those on the perfect crystal, but not any shared ones behind its elements' energies and its competing phases."]}}